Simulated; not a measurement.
{"formula": "ScNiSb2", "space_group": "P4/nmm", "property": "plasma frequency and Fermi velocity", "method": {"name": "r²SCAN", "program": "The DFT code and BoltzTraP2 26.3.1", "known_error": "In our tests on 28 metals, its plasma frequencies missed the measured ones by 13% in the median and were mostly too high, most of all in the magnets Fe and FeSn, at 1.7 and 2.6 times the measured."}, "notes": ["BoltzTraP2 interpolated the bands from 2040 irreducible k-points. The sums over the Fermi surface are at 300 K, without spin–orbit coupling. The plasma frequency is Drude's, unscreened. All electrons are taken to have one mean free path λ, which isn't calculated. Correlations that make electrons heavier are left out."], "structure": {"origin_choice": 2, "cell": {"a": 4.26, "c": 8.967}, "sites": [["Sc", "2c", 0.25, 0.25, 0.2382], ["Ni", "2a", 0.75, 0.25, 0], ["Sb", "2b", 0.75, 0.25, 0.5], ["Sb", "2c", 0.25, 0.25, 0.8513]], "relaxed_in": "r²SCAN", "starting_structure": "a calculated one from the Alexandria database"}, "values": {"plasma_frequency_eV": 4.3, "rms_fermi_velocity_1e5_m_per_s": 4.88, "resistivity_times_mean_free_path_1e-16_ohm_m2": 14.7, "lowest_plasma_frequency_eV": 2.93, "highest_plasma_frequency_eV": 4.84, "resistivity_times_mean_free_path_along_best_axis_1e-16_ohm_m2": 11.7, "resistivity_times_mean_free_path_along_worst_axis_1e-16_ohm_m2": 29.9}, "ground_state": {"method": "r²SCAN", "program": "dft", "energy_above_hull_meV_per_atom": 159, "magnetic_order": "none"}, "notes_on_the_results": {"notes": ["The plasma frequency is 4.84 eV in the ab plane and 2.93 along c, with a root mean square of 4.30. On their own k-mesh, these sums have 0.60 states per eV and atom at the Fermi level.", "The resistivity times λ is 11.7 × 10⁻¹⁶ Ω m² in the ab plane and 29.9 along c, with a harmonic mean of 14.7."]}, "run_times": {"this_property": ["r²SCAN single point with band energies, 2 runs (8 atoms, 294 k-points): 20 s (bands at 126 k-points) and 21 s (bands at 56 k-points) on 4 vCPUs (Intel Xeon).", "r²SCAN single point with band energies, 8 runs (8 atoms, 294 k-points): from 11 s (bands at 312 k-points) to 30 s (bands at 798 k-points) on 16 vCPUs (Intel Xeon), summing to 2.4 min.", "BoltzTraP2, band interpolation and Boltzmann transport, 5 runs (8 atoms, 6 bands): from 4 s (56 irreducible k-points) to 29 s (2,040 irreducible k-points) on 4 vCPUs (AMD EPYC), summing to 52 s.", "Together these used 45 vCPU-minutes."]}}